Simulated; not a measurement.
{"material": "LaRh₂ on Si(110)", "family": "metallic compounds on silicon and germanium", "design": {"semiconductor": "Si", "face": "(110)", "contact": "LaRh2"}, "name": "LaRh₂ on Si(110)", "semiconductor": "Si", "semiconductor_face": "(110)", "contact": "LaRh2", "contact_structure": "relaxed from COD 1539384", "contact_space_group": "Fd-3m", "spin": "none, so any magnetic order is left out", "terminating_element": null, "segregated_element": null, "method": "Periodic cells of alternating semiconductor and contact, each with two interfaces and its own orientation of the contact, which takes the strain. The learned potential PET-MAD chose each cell's endings and arrangement. Our DFT code then relaxed all but the semiconductor's middle in r²SCAN (PAW, 480 eV). A barrier joins r²SCAN's Fermi level to the bulk's HSE06 band edges through the electrostatic potential in that middle, with spin–orbit coupling in the valence edge. It and the interface energy are means of the cell's two interfaces. The interface energy is against the bulk semiconductor and the strained contact, whose strain energy is the learned potential's, at the chemical potentials given, which are in the middle of any range that is left free, and against the pure element for any added atoms. That with no reservoir has each cell at the potentials that favour it least, of those that the two crystals allow. A relaxation has settled once its forces are under 0.12 eV/Å and the next step promises under 0.03 eV, or once they are under 0.35 eV/Å and two steps have gained under 0.03 eV.", "check_against_measurements": {"summary": "This method failed its comparison with measurements on such contacts. Against published barriers of 12 compound contacts on Si and Ge, half of them sputtered nitrides and most with one reading, it was 0.30 eV off (root mean square). The difference between two contacts was 0.36 eV off, which is worse than the 0.26 eV of predicting none, and had the right sign in only 7 of 18 pairs that differ by 0.2 eV or more. Three of the nitrides, including the worst miss, had an amorphous layer at the interface, which the calculation lacks, but it fails without them too. SiGe and interface energies are unchecked. So these values are this method's, and aren't known to be a real contact's.", "properties": {}}, "notes": ["every interface is clean and at 0 K; the search lets the outer 3 to 4 Å of each crystal mix, which for a reactive metal can take up most or all of the contact, as that may be only 11 Å thick", "the search is short and can miss the lowest arrangement, and the barriers have no image lowering or band bending", "the k-mesh is shifted to leave out the zone's centre, so states at a band's very edge aren't sampled; a negative barrier means that the Fermi level lies in the band, and its size is rough", "VASP supplied the band edges' small steps from the k-mesh to the true extrema, and the spin–orbit shift"], "caution": "Some of these results are doubtful; see the notes after them.", "electron_barrier_eV": 0.36, "hole_barrier_eV": 0.76, "hse06_band_gap_eV": 1.12, "interface_energy_J_per_m2": -0.83, "interface_energy_with_no_reservoir_J_per_m2": -0.73, "values_are": "means over the cells", "cells_without_a_result": 0, "barrier_standard_error_eV": 0.14, "barrier_standard_error_is": "from the 0.14 eV by which such a contact's cells usually scatter", "chemical_potentials_against_the_elements_eV": {"Si": 0.0, "La": -1.1, "Rh": -0.55}, "cells": [{"contact_face": "(110)", "contact_strains_percent": [0.5, 0.5], "area_angstrom2": 41.8, "formula": "La11Rh23Si52", "electron_barrier_eV": 0.36, "hole_barrier_eV": 0.76, "interface_energy_J_per_m2": -0.83, "depth_of_the_deepest_atom_whose_bonding_differs_from_the_bulks_angstrom": 5.8, "k_mesh": [6, 4, 1], "largest_force_eV_per_angstrom": 0.042, "relaxation_settled": true, "thickest_mixed_layer_angstrom": 5.2, "contact_atoms": 34, "contact_atoms_over_3.6_angstrom_from_the_semiconductors": 14, "structure_from_the_learned_potential": {"lattice_angstrom": [[0.0, 5.44, 0.0], [-7.693, 0.0, 0.0], [1.937, 1.119, 38.288]], "species": ["Rh", "La", "La", "Rh", "Rh", "Rh", "Si", "Si", "La", "Rh", "Rh", "Si", "Si", "Si", "Si", "Si", "Si", "Rh", "Si", "Si", "Si", "Si", "Si", "Si", "Si", "Si", "Si", "Si", "Si", "Si", "Si", "Si", "Si", "Si", "Si", "Si", "Si", "Si", "Si", "Si", "Si", "Si", "Si", "Si", "Si", "Si", "Si", "Si", "Si", "Si", "Si", "Si", "Si", "Si", "Si", "Si", "Si", "Rh", "Si", "La", "Si", "Rh", "Si", "Si", "La", "Si", "Rh", "Rh", "Rh", "La", "Rh", "La", "Rh", "Rh", "Rh", "Rh", "La", "La", "Rh", "Rh", "Rh", "Rh", "La", "La", "Rh", "Rh"], "cartesian_positions_angstrom": [[-1.848, 0.289, -15.115], [-4.482, 4.433, -14.99], [-6.564, 1.926, -14.883], [-1.706, 3.079, -14.887], [-7.48, 4.865, -13.498], [-3.733, 1.54, -13.326], [-1.39, 1.497, -13.217], [-5.566, 0.266, -12.388], [-2.384, 4.275, -11.937], [-5.17, 3.347, -11.583], [-7.533, 1.55, -11.453], [-7.325, 3.887, -11.352], [-3.691, 1.481, -10.979], [-4.647, 4.924, -9.899], [-1.674, 1.647, -9.867], [-5.821, 1.74, -9.821], [-0.17, 5.325, -9.576], [-6.032, 0.166, -8.034], [-2.001, 2.677, -7.783], [-3.899, 4.091, -7.772], [-5.824, 2.717, -7.647], [-0.112, 3.994, -7.568], [-5.745, 1.334, -5.734], [-1.941, 1.384, -5.803], [-3.818, -0.024, -5.798], [-0.025, 0.023, -5.749], [-3.846, 4.08, -3.846], [0.0, 4.08, -3.846], [-1.923, 2.72, -3.846], [-5.77, 2.72, -3.846], [-1.923, 1.36, -1.923], [-5.77, 1.36, -1.923], [0.0, 0.0, -1.923], [-3.846, 0.0, -1.923], [0.0, 4.08, 0.0], [-3.846, 4.08, 0.0], [-5.77, 2.72, 0.0], [-1.923, 2.72, 0.0], [-5.77, 1.36, 1.923], [-1.923, 1.36, 1.923], [-3.846, 0.0, 1.923], [0.0, 0.0, 1.923], [-3.846, 4.08, 3.846], [0.0, 4.08, 3.846], [-1.923, 2.72, 3.846], [-5.77, 2.72, 3.846], [-1.907, 1.298, 5.71], [-5.782, 1.373, 5.771], [0.013, -0.012, 5.792], [-3.864, -0.008, 5.794], [-1.833, 2.712, 7.536], [-5.931, 2.736, 7.69], [-3.81, 3.957, 7.656], [-7.746, 4.24, 7.827], [-2.772, 5.001, 9.523], [-6.44, 1.297, 9.542], [-1.579, 1.695, 9.61], [-0.473, 5.109, 10.096], [-4.137, 1.345, 10.219], [-5.291, 4.023, 10.582], [-2.112, 3.455, 11.264], [0.007, 2.33, 11.326], [-5.633, 1.454, 12.215], [-7.61, 4.479, 12.526], [-2.667, 0.654, 12.686], [-4.175, 3.311, 13.415], [-1.751, 3.238, 13.622], [-5.64, 5.219, 13.77], [-3.78, 1.661, 15.145], [-6.673, 2.717, 15.053], [-3.594, 4.408, 15.406], [-0.82, 0.116, 15.467], [-1.752, 2.875, 16.565], [-5.634, 0.177, 16.552], [-7.521, 1.547, 17.956], [-7.52, 4.234, 17.912], [-4.695, 2.928, 17.836], [-2.814, 0.222, 18.038], [-5.605, 0.172, 19.288], [-1.77, 2.896, 19.274], [-3.682, 4.247, 20.622], [-3.68, 1.543, 20.663], [-0.757, 0.144, 20.543], [-6.528, 2.868, 20.637], [-1.754, 2.888, 21.981], [-5.567, 0.166, 22.013]]}, "structure_relaxed_in_r2scan": {"lattice_angstrom": [[0.0, 5.44, 0.0], [-7.693, 0.0, 0.0], [2.066, 1.085, 38.377]], "species": ["Rh", "La", "La", "Rh", "Rh", "Rh", "Si", "Si", "La", "Rh", "Rh", "Si", "Si", "Si", "Si", "Si", "Si", "Rh", "Si", "Si", "Si", "Si", "Si", "Si", "Si", "Si", "Si", "Si", "Si", "Si", "Si", "Si", "Si", "Si", "Si", "Si", "Si", "Si", "Si", "Si", "Si", "Si", "Si", "Si", "Si", "Si", "Si", "Si", "Si", "Si", "Si", "Si", "Si", "Si", "Si", "Si", "Si", "Rh", "Si", "La", "Si", "Rh", "Si", "Si", "La", "Si", "Rh", "Rh", "Rh", "La", "Rh", "La", "Rh", "Rh", "Rh", "Rh", "La", "La", "Rh", "Rh", "Rh", "Rh", "La", "La", "Rh", "Rh"], "cartesian_positions_angstrom": [[-1.969, 0.327, -15.192], [-4.54, 4.41, -15.052], [-6.634, 1.92, -14.963], [-1.788, 3.113, -14.9], [-7.658, 4.93, -13.596], [-3.793, 1.515, -13.372], [-1.461, 1.49, -13.251], [-5.641, 0.209, -12.468], [-2.4, 4.245, -11.926], [-5.107, 3.397, -11.446], [-7.554, 1.599, -11.514], [-7.284, 3.938, -11.464], [-3.699, 1.473, -11.018], [-4.637, 5.0, -9.82], [-1.649, 1.633, -9.901], [-5.871, 1.796, -9.838], [-0.15, 5.323, -9.641], [-6.111, 0.285, -8.062], [-1.945, 2.696, -7.797], [-3.874, 4.08, -7.756], [-5.773, 2.696, -7.62], [-0.03, 3.987, -7.59], [-5.729, 1.32, -5.712], [-1.928, 1.385, -5.81], [-3.808, -0.025, -5.79], [-0.018, 0.018, -5.756], [-3.846, 4.08, -3.846], [0.0, 4.08, -3.846], [-1.923, 2.72, -3.846], [-5.77, 2.72, -3.846], [-1.923, 1.36, -1.923], [-5.77, 1.36, -1.923], [0.0, 0.0, -1.923], [-3.846, 0.0, -1.923], [0.0, 4.08, 0.0], [-3.846, 4.08, 0.0], [-5.77, 2.72, 0.0], [-1.923, 2.72, 0.0], [-5.77, 1.36, 1.923], [-1.923, 1.36, 1.923], [-3.846, 0.0, 1.923], [0.0, 0.0, 1.923], [-3.846, 4.08, 3.846], [0.0, 4.08, 3.846], [-1.923, 2.72, 3.846], [-5.77, 2.72, 3.846], [-1.898, 1.296, 5.707], [-5.772, 1.379, 5.76], [0.026, -0.012, 5.793], [-3.857, -0.01, 5.792], [-1.804, 2.712, 7.531], [-5.93, 2.742, 7.671], [-3.786, 3.951, 7.645], [-7.731, 4.256, 7.835], [-2.772, 5.022, 9.537], [-6.462, 1.274, 9.476], [-1.596, 1.689, 9.611], [-0.48, 5.102, 10.098], [-4.199, 1.315, 10.211], [-5.306, 4.004, 10.612], [-2.062, 3.478, 11.264], [0.025, 2.278, 11.294], [-5.689, 1.46, 12.303], [-7.616, 4.405, 12.557], [-2.724, 0.655, 12.68], [-4.206, 3.291, 13.459], [-1.797, 3.222, 13.619], [-5.653, 5.19, 13.801], [-3.802, 1.641, 15.198], [-6.687, 2.69, 15.172], [-3.614, 4.399, 15.422], [-0.867, 0.109, 15.51], [-1.764, 2.862, 16.589], [-5.648, 0.195, 16.605], [-7.537, 1.559, 18.004], [-7.555, 4.254, 17.957], [-4.691, 2.941, 17.906], [-2.818, 0.222, 18.105], [-5.618, 0.195, 19.331], [-1.785, 2.902, 19.305], [-3.685, 4.253, 20.647], [-3.675, 1.541, 20.693], [-0.757, 0.17, 20.549], [-6.553, 2.885, 20.691], [-1.772, 2.913, 22.021], [-5.574, 0.139, 22.022]]}}], "notes_on_the_results": {"notes": ["in its cell the two crystals have mixed, so the interface isn't abrupt: the barrier there is that of the mixed layer found, and not of the contact's own crystal and face, and the interface energy includes the heat of that reaction, as far as this thin cell and short search let it go", "the search could add or remove atoms at the chemical potentials given, as if from a reservoir, and the interface energy includes what that gained; had the two crystals been their only source, with pure elements left over, the same cells would give −0.73 J/m², or less if those elements reacted in turn"]}, "run_times": ["structure search with the learned potential PET-MAD, 4 runs (86 to 174 atoms): 471 to 1,038 s each on 16 vCPUs (AMD EPYC).", "r²SCAN relaxation in our DFT code (86 atoms): 89 s on 16 vCPUs (AMD EPYC).", "r²SCAN single point in our DFT code (86 atoms): 245 s on 16 vCPUs (AMD EPYC)."]}